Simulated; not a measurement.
{"formula": "MnPd3O8", "space_group": "R-3m", "property": "lattice thermal conductivity", "of": {"temperature_K": 300}, "method": {"name": "the phonons' Boltzmann equation with three-phonon, four-phonon and isotope scattering but none by spins, and wave-like tunnelling between branches, on forces from r²SCAN", "program": "The DFT code, phono3py 4.13 and FourPhonon 1.3, with our own scripts for the force constants", "known_error": "In our test of r²SCAN near 300 K on 44 crystals that are bonded in three dimensions, it lay typically 13% above single crystals' measured values and 50% above polycrystals', and one in ten was off by a factor of 2. None of those was a metal or a magnet, or held hydrogen."}, "notes": ["The conductivity is a mean over directions, for the perfect lattice as it is at 0 K, whether or not that survives to this temperature.", "The force constants were fitted to the forces in 46 randomly displaced supercells, with Born charges found by perturbation theory with PBEsol+U, on the crystal as relaxed in that, with a U of 3.9 eV on Mn.", "The forces are those of the antiferromagnetic state that was calculated, at 0 K. Heat that the spins carry is left out, and so is their scattering of phonons. That scattering would lower the lattice's part, above all where the spins are disordered. In our test at 300 K, MnF₂, MnO and MnTe, and NiO and Fe₂O₃ with a U, came out at 0.7 to 1.4 times their measured conductivities, but Cr₂O₃ at 3.4 times.", "The strongest bonds set the cubic forces' share, which says little of a loosely held atom.", "The carriers' medians are weighted by the heat that each mode carries, and that of the free path needn't be the product of the other two. These medians follow whichever modes still carry the heat, so more scattering can raise them.", "Branches are counted from the lowest at each wavevector.", "The phonons' mesh has 729 wavevectors, and a listed mode's share of the heat is that of all its equivalent wavevectors together. The modes nearest Γ also stand for the longer waves that the mesh misses, so their shares, and those of the lowest frequencies, depend on the mesh.", "The grains' walls are taken to scatter every phonon.", "The crystal is taken as perfectly ordered, and any mixing of its elements on one kind of site, as in a solid solution, would usually lower the conductivity, and greatly if their masses differ widely.", "An element's sites are numbered in the order in which the structure lists them.", "The heat capacity and the diffusivity too are the vibrations' alone.", "Wavevectors q are in the reciprocal axes of the conventional cell.", "The remaining notes are on the crystal's structure and ground state.", "r²SCAN can choose the wrong magnetic order, or give one to a crystal that really has none."], "caution": "The crystal's structure or ground state is in some doubt; see the notes after the results.", "values": {"conductivity_W_per_m_K": 69, "conductivity_by_axis_W_per_m_K": {"a": 70, "b": 70, "c": 67}, "isotopically_pure_conductivity_W_per_m_K": 76, "conductivity_in_100_nm_grains_W_per_m_K": 25, "frequency_below_which_heat_is_carried_in_100_nm_grains_cm-1": {"50%": 125, "90%": 271}, "percent_of_heat_by_the_lowest_three_branches_in_100_nm_grains": 56, "lattice_thermal_diffusivity_mm2_per_s": 29, "isochoric_heat_capacity_MJ_per_m3_K": 2.34, "heat_carriers": {"median_free_path_nm": 200, "median_speed_km_per_s": 3.2, "median_lifetime_ps": 61, "percent_of_heat_capacity_that_carries_half_the_heat": 2.4}, "frequency_below_which_heat_is_carried_cm-1": {"50%": 85, "90%": 219}, "percent_of_heat_by_frequency_cm-1": {"0 to 50": 22, "50 to 100": 39, "100 to 150": 18, "150 to 200": 8, "200 to 250": 7, "250 to 300": 3, "over 300": 3}, "percent_of_heat_by_branch": {"1": 20, "2": 27, "3": 31, "4": 1, "5": 3, "6": 4, "7 to 36": 13}, "modes_that_carry_the_most_heat": [{"branch": 3, "at": "q = (1/9, 0, 0)", "equivalent_wavevectors": 6, "frequency_cm-1": 39, "speed_km_per_s": 5.6, "lifetime_ps": 270, "percent_of_heat": 4.7}, {"branch": 3, "at": "q = (0, 1/9, 1/3)", "equivalent_wavevectors": 6, "frequency_cm-1": 54, "speed_km_per_s": 5.0, "lifetime_ps": 170, "percent_of_heat": 2.2}, {"branch": 3, "at": "q = (1/9, 1/9, 1/3)", "equivalent_wavevectors": 12, "frequency_cm-1": 76, "speed_km_per_s": 4.8, "lifetime_ps": 110, "percent_of_heat": 2.1}, {"branch": 1, "at": "q = (1/9, 0, 0)", "equivalent_wavevectors": 6, "frequency_cm-1": 21, "speed_km_per_s": 3.2, "lifetime_ps": 380, "percent_of_heat": 2.1}, {"branch": 3, "at": "q = (1/9, 0, 1/3)", "equivalent_wavevectors": 6, "frequency_cm-1": 58, "speed_km_per_s": 5.0, "lifetime_ps": 150, "percent_of_heat": 2.0}, {"branch": 2, "at": "q = (1/9, 0, 0)", "equivalent_wavevectors": 6, "frequency_cm-1": 22, "speed_km_per_s": 3.2, "lifetime_ps": 350, "percent_of_heat": 2.0}, {"branch": 3, "at": "q = (1/9, 1/9, 0)", "equivalent_wavevectors": 6, "frequency_cm-1": 66, "speed_km_per_s": 5.0, "lifetime_ps": 150, "percent_of_heat": 1.7}, {"branch": 3, "at": "q = (0, 0, 1/3)", "equivalent_wavevectors": 2, "frequency_cm-1": 45, "speed_km_per_s": 5.5, "lifetime_ps": 220, "percent_of_heat": 1.6}], "heat_capacity_weighted_anharmonic_linewidth_percent_of_frequency": 0.24, "cubic_forces_at_classical_thermal_displacements_percent_of_harmonic": 13, "four_phonon_percent_of_heat_carrying_phonons_scattering": 3, "tunnelling_percent_of_conductivity": 0}, "structure": {"cell": {"a": 6.061, "c": 14.107}, "sites": [["Mn", "3a", 0, 0, 0], ["Pd", "9d", 0.5, 0, 0.5], ["O", "6c", 0, 0, 0.2365], ["O", "18h", 0.1422, 0.8578, 0.0836]], "relaxed_in": "r²SCAN", "starting_structure": "a calculated one, made by putting other elements into a structure from the Materials Project or the Crystallography Open Database and relaxing it with the learned potential PET-OMat"}, "ground_state": {"method": "r²SCAN", "program": "dft", "energy_above_hull_meV_per_atom": 45, "magnetic_order": "antiferromagnetic"}, "notes_on_the_results": {"notes": ["The conductivity would be 3% higher without four-phonon scattering, and 1% lower in the relaxation-time approximation.", "Our own correction for the longest sound waves, which phono3py's mesh samples poorly, gives 9% of the conductivity.", "By the fitted force constants, the lowest optical mode at Γ is 161 cm⁻¹, moving the atoms mostly perpendicular to c, with 82% of its kinetic energy on Pd and 18% on O (18% on O2); and the lowest mode of the waves that double the cell, at q = (1/2, 0, 1/2), is 71 cm⁻¹, with 59% of its kinetic energy on Pd, 26% on O (21% on O2) and 14% on Mn. A mode can be low because its atoms are heavy, so these shares needn't show which atom is held most loosely.", "A separate calculation of its harmonic spectrum, by frozen waves, found no imaginary mode at its own wavevectors.", "The remaining notes are on the crystal's structure and ground state.", "Without a U, the gap in r²SCAN of a compound with moments on an open d shell can be several times too narrow."]}, "run_times": {"this_property": ["Drawing of randomly displaced supercells: 3 s on 4 vCPUs (AMD EPYC).", "r²SCAN single point, 50 runs (spin-polarised): from 22 s (72 atoms, 6 k-points) to 1.9 min (120 atoms, 12 k-points) on 16 vCPUs, summing to 40 min.", "PBEsol+U single point (24 atoms, 32 k-points, spin-polarised): 10 s on 4 vCPUs (AMD EPYC).", "PBEsol+U single point (24 atoms, 196 k-points, spin-polarised): 13 s on 16 vCPUs (AMD EPYC).", "PBEsol+U relaxation (24 atoms, 32 k-points, spin-polarised, 6 steps): 16 s on 16 vCPUs (AMD EPYC).", "PBEsol+U single point with band energies, 3 runs (24 atoms, 196 k-points, spin-polarised): from 11 s (bands at 11 k-points) to 23 s (bands at 40 k-points) on 16 vCPUs, summing to 55 s.", "PBEsol+U DFPT permittivity and Born charges with their ground state (24 atoms, 49 k-points, further k-points of its own for the field's response, spin-polarised): 48 s on 16 vCPUs (AMD EPYC).", "phono3py and FourPhonon, phonon Boltzmann transport with three-phonon scattering and randomly sampled four-phonon processes, after a fit of force constants to given forces (12 atoms, 729 three-phonon q-points): 4.2 min on 16 vCPUs (AMD EPYC).", "Together these used 12 vCPU-hours."]}}